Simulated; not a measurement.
{"formula": "CsSO2F", "space_group": "Pnma", "property": "dielectric response", "method": {"name": "r²SCAN perturbation theory, at 0 K", "program": "dft", "known_error": "In our tests against measurements, in r²SCAN, electronic permittivities of main-group and closed-shell compounds were typically 4% too high (65 crystals), and static ones under 20 were 4% off (85, mostly measured at room temperature)."}, "notes": ["The indices and the reflectance, at normal incidence, hold well below the gap and above the vibrations, and the polarisability is by Clausius and Mossotti's relation. A single permittivity is a mean over directions, and the single index and the reflectance follow from the mean electronic permittivity. The principal indices are listed lowest first, and the birefringence is their spread.", "Tensors have x along a and y in the plane of a and b, and a Born tensor is that of the atom at its site's listed position, with a row for each direction of the field.", "The listed frequencies are harmonic, at Γ and transverse, with each degenerate set given once. Stability away from Γ wasn't calculated.", "The remaining notes are on the crystal's structure and ground state.", "The gap in r²SCAN is typically 20 to 30% too narrow, by our tests."], "values": {"static_permittivity": 5.54, "electronic_permittivity": 2.3, "ionic_permittivity": 3.24, "refractive_index": 1.52, "principal_refractive_indices": [1.491, 1.508, 1.547], "birefringence": 0.056, "reflectance_below_the_gap": 0.042, "electronic_polarisability_Å3_per_formula_unit": 7.6, "static_permittivity_tensor": [[5.2, 0, 0], [0, 5.87, 0], [0, 0, 5.55]], "electronic_permittivity_tensor": [[2.22, 0, 0], [0, 2.39, 0], [0, 0, 2.27]], "born_charges_e": [{"site": "Cs", "mean": 1.35, "tensor": [[1.3, 0, -0.03], [0, 1.41, 0], [0.01, 0, 1.35]]}, {"site": "S", "mean": 2.17, "tensor": [[1.67, 0, -0.53], [0, 2.78, 0], [-0.48, 0, 2.06]]}, {"site": "O", "mean": -1.22, "tensor": [[-0.72, -0.07, 0.02], [0.34, -1.8, 0.66], [-0.18, 0.42, -1.14]]}, {"site": "F", "mean": -1.09, "tensor": [[-1.53, 0, 0.57], [0, -0.6, 0], [0.93, 0, -1.14]]}], "infrared_active_frequencies_cm-1": [47, 53, 65, 74, 74, 84, 85, 88, 101, 102, 109, 353, 375, 389, 497, 501, 576, 586, 1101, 1106, 1175], "permittivity_that_each_adds": [0.08, 0.07, 0.65, 0.0, 0.34, 0.61, 0.06, 0.09, 0.35, 0.24, 0.33, 0.01, 0.03, 0.01, 0.09, 0.12, 0.06, 0.0, 0.03, 0.0, 0.08], "other_optical_frequencies_cm-1": [31, 35, 45, 46, 49, 50, 61, 63, 64, 66, 68, 73, 75, 80, 85, 90, 98, 100, 100, 101, 111, 113, 353, 354, 355, 377, 381, 480, 515, 577, 590, 1096, 1104, 1168, 1172, 1182], "highest_polar_longitudinal_frequency_cm-1": 1231}, "structure": {"cell": {"a": 7.868, "b": 6.734, "c": 7.96}, "sites": [["Cs", "4c", 0.1414, 0.25, 0.1112], ["S", "4c", 0.0648, 0.25, 0.6323], ["O", "8d", 0.0965, 0.0695, 0.7315], ["F", "4c", 0.2496, 0.25, 0.5076]], "relaxed_in": "r²SCAN", "starting_structure": "a calculated one from the Materials Project"}, "ground_state": {"method": "r²SCAN", "program": "dft", "energy_above_hull_meV_per_atom": 53, "magnetic_order": "none"}, "notes_on_the_results": {"notes": ["Of the 3.24 that the ions add to the mean permittivity, 0.65 comes from the vibration at 65 cm⁻¹ (kinetic energy 52% F, 21% Cs and 19% O), 0.61 from that at 84 cm⁻¹ (37% O, 31% Cs and 29% S) and 0.35 from that at 101 cm⁻¹ (40% O, 33% F and 18% Cs). The polar vibrations' mean frequency, weighted by what each adds and taken over inverse squares, is 86 cm⁻¹. That leaves out those under 53 cm⁻¹, which together add only 0.08.", "The lowest optical vibration's kinetic energy is 38% F, 34% Cs and 19% O, and the highest one's 58% O and 42% S.", "The structure's symmetry forbids piezoelectricity."]}, "run_times": {"this_property": ["r²SCAN DFPT Γ-point phonons, permittivity and Born charges with their ground state (20 atoms, 24 k-points, further k-points of its own for the field's response): 91 s on 16 vCPUs (Intel Xeon)."]}}